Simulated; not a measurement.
{"fragment": "Al(CH3CH(CH2)CH3)3", "formula": "AlC12H27", "covered_by": "PF3*, 3 in the cell, or 1.8 a nm²", "abbreviations": {"CH3CH(CH2)CH3": "isobutyl, C4H9"}, "face": "NiAl(110)", "about": "Part of a network of reactions for the thermal atomic layer deposition of NiAl on itself. The slab was cut from the crystal at rev-vdW-DF2's lattice (a = 2.881 Å), and is 6.2 Å thick, with its lowest 50% of atoms held and Al and Ni outermost. In rev-vdW-DF2 it had the lowest surface energy of 8 endings of 5 low-index faces that aren't polar, each in its smallest cell, at chemical potentials midway between those of the film's equilibria with its two neighbouring solids. In rev-vdW-DF2's tests of this slab with Cl, CO and an adatom, a finer k-mesh than the energies' moved an energy of adsorption by up to 0.02 eV (1.2%), a wider cell (where the site was the same) by 0.01 eV (1.1%), and more held layers by 0.04 eV (2.9%), where the percentages are of those energies' mean size.", "method": "Plane-wave PAW DFT in our DFT code. rev-vdW-DF2 made the structures and vibrations, from starts that learned potentials proposed, and r²SCAN+rVV10, optB88-vdW and RPBE are single points on those structures. optB88-vdW is close kin to rev-vdW-DF2, so their agreement shows little. RPBE has no dispersion, so it binds large fragments too weakly, to the slab and to each other. A star marks what is adsorbed. Energies are electronic, with no zero-point energy unless they say so. PET-MAD ran with D3 dispersion. The slab is Al56Ni56, with its lowest 56 atoms held, in a cell of 1.64 nm² by 27.5 Å, with a dipole correction. Its k-mesh is 2×2 shifted for structures and 3×3 for energies, which are extrapolated from a Gaussian smearing of 0.2 eV. Each energy had a search for lower electronic states. rev-vdW-DF2's also tested for a magnet, and the other methods have spin only where it found one. In a bond or a structure the slab's atoms are marked (s) and the layer's (l), and z is from the slab's highest atom under the layer alone. Atoms count as bonded within 1.22 times the sum of their covalent radii plus 0.1 Å, and hollows of different stacking aren't told apart. Wavenumbers are with the slab held still, so by the reduced mass the stretch of a bond to one of its atoms is too low, by up to about half where that atom is much the lighter. The layer is held still too, so the stretch of a heavy atom's bond to one of its light atoms can be several times too low. The layer's copies are spectators, and whatever the equation names is added to them. Every structure has that same count, which stay whole on the slab but are arranged anew, and its energy is taken against the layer alone, as its own search arranged it, which needn't be the lowest way. What is added can squeeze the spectators into the rest of a small cell, which can cost more than on a wide face at this coverage. Only a metal atom that is added, bare or in a complex, may bond to spectators, and not if one of its ligands is their like. Any other bond to one counts as another species, and so as another step. Whether such a layer would form, or last at a process's temperature, isn't tested here.", "the_layer_alone_in_rev-vdW-DF2": {"copies_by_their_bonds": {"P to 1 Ni": 3}}, "known_errors": ["Against 9 binding energies of H, O and small molecules on Ru, Rh and Ir, derived from measurements, the mean absolute error was 0.33 eV (29% of the mean size) in rev-vdW-DF2, 0.49 (43%) in r²SCAN+rVV10, 0.33 (29%) in optB88-vdW and 0.29 (25%) in RPBE. In rev-vdW-DF2, all of them were too strong. RPBE's error is mostly that of NH₃ and two alkanes, which it binds too weakly or not at all. In rev-vdW-DF2, 7 differences between them of over 0.2 eV (0.61 on average) were 25% off, and 100% had the right sign. So rev-vdW-DF2 missed our pass mark (0.2 eV and 25%, with differences under 50% off and 85% right in sign). Trends between faces are barely tested. No measured case had a halogen, a precursor or a large ligand, or was on Mo or a compound.", "In all 26 whole reactions that were checked against tabulated enthalpies (of metal halides, carbonyls and RuO₄), all four methods put the way from the gaseous precursor to the film too far uphill, by a mean 1.6 to 1.9 eV a molecule (47% to 57% of the mean size). Their spread doesn't show this error, and how it's shared among the steps is unknown.", "That check is of clean faces. Among spectators only two values were checked, water's binding among O on Ru and CO's barrier to burning among O on Rh (with 0.44 of a layer, against the measured 0.5), and the mean absolute error was 0.18 eV (20% of the mean size) in rev-vdW-DF2, 0.33 (37%) in r²SCAN+rVV10, 0.18 (21%) in optB88-vdW and 0.27 (30%) in RPBE. These are too few for a pass.", "A lower arrangement may exist. A fragment that is no step's reactant has seldom had such a start.", "Of 161 random states and tops on covered faces, a search twice as long from another seed found one lower by over 0.1 eV for 29 (18%), by 1.12 eV at most, and only a higher one for 25. It found one for 1 of the 2 that had none.", "In 14 random cases with no spin in the narrower cells, VASP's r²SCAN+rVV10 gave the saddles' heights over their two ends within 0.008 eV of this program's on average (1.0% of their mean size), and 0.04 eV at worst."], "search": "The learned potential PET-MAD relaxed 56 starts, and then 32 changes to the lowest. The starts brought the free molecule down onto the layer or into a hole in it, or took its poses from the clean face, so a lower form may lie behind a barrier. One more had DFT's state on the clean face, held while the spectators settled. Another learned potential relaxed the lowest again. DFT relaxed 5 of the proposed structures.", "reaction": "Al(CH3CH(CH2)CH3)3(g) → Al(CH3CH(CH2)CH3)3*", "its_energy_eV": {"covered": {"rev-vdW-DF2": -1.48, "r²SCAN+rVV10": -1.59, "optB88-vdW": -1.71, "RPBE": 0.66, "range": "2.37 eV, 174% of their mean size (0.23 eV without RPBE)", "signs": "differ, but only by RPBE's"}}, "entrance": "PET-MAD pressed the molecule through the layer onto the slab and lifted it off in several ways, and DFT relaxed only the highest point of the lowest one or two, with the height of its centre held and springs that keep its bonds from stretching far, which can raise it. A point whose layer then moved by over 0.8 Å is passed over, so the easiest way in may be lower. It lay 3.2 Å from the slab, and at -0.56 eV against the free molecule in rev-vdW-DF2. So no clear barrier over the gas was seen, but the potential may hide one further in. The layer moved by up to 0.7 Å in that relaxation, so a point further in may lie higher.", "in_rev-vdW-DF2": {"bonded": "Al to 2 Al and 2 Ni; C to 1 Al", "bonds_to_the_slab_Å": {"Al1–Ni(s)": [2.6, 2.92], "Al1–Al(s)": [2.74, 3.13], "C15–Al(s)": [2.19]}, "own_bonds_Å": {"Al1–C2": 2.01, "C2–C5": 1.54, "C5–C7": 1.53, "C5–C11": 1.53, "Al1–C15": 2.31, "C15–C18": 1.54, "C18–C20": 1.53, "C18–C24": 1.52, "Al1–C28": 2.02, "C28–C31": 1.55, "C31–C33": 1.53, "C31–C37": 1.53}, "bader_charge_e": -0.15, "bader_charges_e": {"Al1": 2.03, "C2": -0.65, "C5": 0.07, "C7": 0.02, "C11": 0.02, "C15": -0.79, "C18": 0.06, "C20": 0.02, "C24": 0.02, "C28": -0.63, "C31": 0.08, "C33": 0.03, "C37": 0.02}, "work_function_eV": {"the_layer_alone": 5.09, "with_it": 4.79}, "wavenumbers_cm-1": "27 48 52 54 61 64 68 73 87 96 110 120 127 145 156 180 193 224 236 240 249 256 263 282 295 320 342 361 374 381 396 412 417 509 564 572 594 627 653 796 801 806 886 892 897 926 929 930 937 941 944 987 1002 1004 1037 1049 1058 1125 1141 1148 1152 1154 1167 1173 1189 1198 1271 1281 1287 1294 1294 1302 1342 1344 1346 1352 1362 1363 1368 1377 1379 1421 1424 1430 1433 1435 1439 1441 1444 1446 1447 1452 1457 2651 2745 2834 2855 2875 2879 2910 2916 2921 2923 2930 2931 2933 2935 2942 2967 2979 2984 2986 2988 2990 2992 2993 2997 2998 3008 3010", "to_the_nearest_spectators_Å": ["H16–F(l) 2.53", "H36–F(l) 2.75", "H35–F(l) 2.89"], "structure_Å": "Al1 0.00 0.00 2.13; C2 -0.82 -1.56 3.10; H3 -0.96 -1.18 4.14; H4 -1.85 -1.72 2.72; C5 -0.10 -2.91 3.18; H6 0.04 -3.30 2.14; C7 1.30 -2.80 3.78; H8 1.79 -3.79 3.83; H9 1.95 -2.14 3.19; H10 1.26 -2.41 4.81; C11 -0.94 -3.96 3.92; H12 -1.10 -3.66 4.97; H13 -1.93 -4.08 3.45; H14 -0.44 -4.94 3.91; C15 -1.52 1.70 2.47; H16 -1.04 2.69 2.44; H17 -1.08 1.25 3.39; C18 -3.02 1.87 2.81; H19 -3.57 2.13 1.86; C20 -3.24 3.05 3.76; H21 -4.31 3.20 3.97; H22 -2.72 2.88 4.71; H23 -2.84 3.99 3.32; C24 -3.66 0.60 3.34; H25 -3.55 -0.25 2.64; H26 -3.20 0.29 4.29; H27 -4.74 0.74 3.51; C28 1.63 0.79 3.03; H29 2.45 0.11 2.73; H30 1.91 1.77 2.59; C31 1.57 0.90 4.57; H32 0.83 0.17 4.97; C33 2.93 0.54 5.19; H34 2.89 0.62 6.29; H35 3.71 1.22 4.82; H36 3.23 -0.49 4.93; C37 1.15 2.30 5.02; H38 1.07 2.35 6.12; H39 1.90 3.04 4.70; H40 0.18 2.60 4.60; Al(s) 1.01 -1.92 -0.12; Al(s) -1.40 1.47 0.30; Ni(s) -1.32 -1.03 -0.25; Ni(s) 0.90 0.54 -0.24; F(l) -0.12 5.00 2.95; F(l) 4.67 -1.73 2.94; F(l) 4.66 3.18 2.92"}, "notes": ["So that value says nothing of the layer's effect, and isn't given."], "doubts": ["Some of these results are doubtful; see the notes after them."], "notes_on_the_results": {"doubts": ["In rev-vdW-DF2 1 of 5 starts of Al(CH3CH(CH2)CH3)3* didn't stay as they were. The lowest of those became Al(CH3CH(CH2)CH3)2* + CH3CH(CH2)CH3*, 0.08 eV above the given state, which may be short-lived."]}, "run_times": ["a search for a fragment's layers with the learned potential PET-MAD (168 atoms): 5,072 s on 16 vCPUs (AMD EPYC).", "anneals by molecular dynamics, and relaxations with a learned potential, and not DFT (124 atoms): 51 s on one shared H100.", "relaxations with a learned potential, and not DFT, 2 runs (124 to 164 atoms): 1 to 2 s each on one shared H100.", "rev-vdW-DF2 relaxation of a slab in our DFT code, 9 runs (124 to 164 atoms): 134 to 1,288 s each on 16 vCPUs (AMD EPYC, Intel Xeon).", "rev-vdW-DF2 single point on a slab in our DFT code, with a search for lower electronic states, 6 runs (124 to 164 atoms): 103 to 1,961 s each on 16 vCPUs (AMD EPYC, Intel Xeon).", "a search for a fragment's poses with the learned potential PET-MAD (152 atoms): 2,747 s on 16 vCPUs (AMD EPYC).", "a search for a fragment's poses among spectators with the learned potential PET-MAD (164 atoms): 1,933 s on 16 vCPUs (AMD EPYC).", "a search for spectators' places around a held fragment with the learned potential PET-MAD (164 atoms): 192 s on 16 vCPUs (Intel Xeon).", "r²SCAN+rVV10 single point on a slab in our DFT code, with a search for lower electronic states, 4 runs (124 to 164 atoms): 293 to 1,334 s each on 16 vCPUs (AMD EPYC, Intel Xeon).", "optB88-vdW single point on a slab in our DFT code, with a search for lower electronic states, 4 runs (124 to 164 atoms): 86 to 552 s each on 16 vCPUs (AMD EPYC, Intel Xeon).", "RPBE single point on a slab in our DFT code, with a search for lower electronic states, 4 runs (124 to 164 atoms): 79 to 277 s each on 16 vCPUs (AMD EPYC, Intel Xeon).", "rev-vdW-DF2 force constants of an adsorbate by finite differences in our DFT code, 7 runs (164 atoms): 1,088 to 4,902 s each on 16 vCPUs (AMD EPYC, Intel Xeon).", "rev-vdW-DF2 relaxation with a molecule's height held in our DFT code, with the learned potential PET-MAD choosing the steps, 2 runs (164 atoms): 255 to 846 s each on 16 vCPUs (Intel Xeon).", "a run of our DFT code that needed more memory (164 atoms): 730 s on 16 vCPUs (Intel Xeon).", "rev-vdW-DF2 single point on a slab in our DFT code, with a search for lower electronic states (164 atoms): 345 s on 32 vCPUs (AMD EPYC)."]}